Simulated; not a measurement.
{"material": "amorphous SiO₂/largely crystalline HfO₂ with an oxide layer of 75% Sr and 25% Te", "family": "dipole layers between amorphous silica and largely crystalline hafnia", "design": {"dopant": "Te", "codopant": "Sr", "share": 75}, "added_cations_1e14_per_cm2": {"Sr": 5.44, "Te": 1.81}, "method": "Learned potentials made this structure. NEP89 quenched the two films, and PET-MAD relaxed them, and then, with every mass set to 25 u, melted the middle of the stack at 5000 K, held it at 3200 K for 4.5 ps, cooled it to 1400 K in 9 ps and then to 100 K, and relaxed it. r²SCAN at 500 eV (PAW, Γ point, dipole correction) then relaxed it for up to 12 steps, towards 0.12 eV/Å. Atoms tagged 0 stayed where the potentials put them, and those tagged 2 moved as one body. The undoped stacks' and crystalline oxides' values were calculated beforehand in the DFT code, with the same PAW files. A threshold shift is the vacuum step of a blank, which is the same stack with a layer of HfO₂, less this stack's.", "check_against_measurements": "This method missed its check: for six elements, differences between mean shifts were 0.32 V off, where 0.25 was allowed and predicting no change gives 0.44. That supports a large change's direction, and not its size. The other quantities are unchecked. Measured with Sr alone, in other stacks: the most negative of five caps of unknown dose (Kirsch et al., Applied Physics Letters, 2008), whose shifts were 0.25 to 0.6 V in size (Sivasubramani et al., VLSI Symposium 2007). No measured shift was compared for Te.", "limits": "There is no silicon channel, gate metal or fixed charge, and the layer was put at the interface by hand. The potentials have no explicit long-range electrostatics. PET-MAD's energies favour large dipoles more than r²SCAN's do, so it probably exaggerates differences between layers. The slab's free faces can set its gap. The melt's height is fixed by an assumed volume for each oxide, which the added thickness mostly repeats.", "note": "This is one small glass. Its step scatters from glass to glass by 0.6 to 1.2 V, depending on the layer, so only the mean of many is a prediction. A state's shares are as the DFT code divides it among the atoms, and another division would give other shares.", "zero_of_the_shifts": "The blank only adds HfO₂ to HfO₂, which should shift nothing, yet its vacuum step lies 0.26 ± 0.05 V from that of the stack with no layer, for an unknown cause. So the zero of these shifts is unsure by about that much, and those from the blank were mostly more negative than the measured ones.", "threshold_shift_of_all_cells_V": {"mean": -1.175, "standard_error": 0.09, "cells": 128, "mean_from_the_stack_with_no_layer": -0.911}, "r2SCAN": {"vacuum_step_hafnia_less_silica_eV": -0.244, "slab_gap_eV": 4.03, "highest_filled_state_shares": {"O": 0.94, "Si": 0.0, "Hf": 0.05, "Sr": 0.0, "Te": 0.0}, "lowest_empty_state_shares": {"O": 0.44, "Si": 0.05, "Hf": 0.01, "Sr": 0.01, "Te": 0.5}, "threshold_shift_V": -1.7, "largest_force_left_eV_per_angstrom": 0.103, "dopants": {"Sr": {"effective_coordination_number": 5.65, "oxygen_bond_angstrom": 2.562, "share_of_its_oxygens_on_Si": 0.67, "share_of_its_oxygens_on_Hf": 0.3}, "Te": {"effective_coordination_number": 2.9, "oxygen_bond_angstrom": 1.883, "share_of_its_oxygens_on_Si": 0.33, "share_of_its_oxygens_on_Hf": 0.17}}, "Si_O_Si_bridges": 41, "oxygens_on_one_Si": 14, "O_O_bonds": 0}, "structure_from_the_learned_potentials": {"cell_angstrom": [10.5, 10.5, 30.0], "elements": "O O O O O Si Si O Si Si Si Si O O O O O O Si O O O Si O Si Si O Si Si O O O O O O Si O O O O Si O O O O Si Si Si O O O Si Si Si O O O O O O O Si O O O Si O O Si Si O O Hf Hf O Hf Hf O Hf O O O O O Hf O O O O Hf O O Hf Hf Hf Hf Hf O Hf O O Hf Hf O O O O O O O O Hf O O Hf O Hf O O O O O Hf O O Hf O O O O O Hf O O O O Hf O Hf O O O Hf O O O O Sr Sr Sr O Sr Sr O Te Te Sr O O O O O", "tags": "111000101010110100111100010011000101110011101011010100111101110001110000212121122211121111122121111122212111222222222221211111122122211121121222111111111111111111", "positions_angstrom": [[7.442, 0.902, 9.93], [1.342, 5.362, 11.371], [9.375, 7.284, 14.488], [3.056, 2.138, 5.607], [9.836, 2.84, 7.9], [6.588, 8.017, 8.857], [8.505, 6.128, 13.79], [6.633, 6.939, 7.653], [2.857, 8.241, 9.703], [5.746, 5.693, 7.165], [5.64, 3.513, 11.718], [9.728, 3.36, 6.346], [9.483, 9.919, 10.728], [4.508, 1.173, 13.585], [7.892, 8.933, 8.702], [2.454, 2.689, 14.501], [4.562, 0.267, 6.774], [6.863, 2.815, 7.84], [6.303, 6.523, 11.7], [4.791, 3.294, 15.275], [6.894, 2.762, 12.427], [6.418, 7.354, 10.323], [1.737, 2.535, 6.441], [1.404, 1.349, 7.517], [3.181, 6.99, 7.02], [0.491, 6.361, 10.297], [0.522, 5.616, 8.849], [4.098, 9.515, 7.641], [8.987, 2.102, 15.981], [5.037, 9.153, 13.311], [2.936, 9.624, 8.793], [5.341, 8.984, 8.53], [10.031, 4.957, 6.471], [0.871, 0.176, 12.37], [1.696, 6.51, 6.619], [10.323, 0.692, 11.353], [3.719, 8.486, 11.037], [2.702, 7.892, 13.504], [3.284, 7.019, 8.655], [5.412, 4.876, 8.526], [5.59, 0.024, 13.948], [0.307, 1.722, 10.083], [6.311, 4.937, 11.332], [1.871, 3.975, 7.209], [4.315, 3.533, 12.634], [6.883, 3.196, 6.245], [7.541, 4.809, 16.419], [4.021, 2.643, 14.047], [3.531, 8.483, 6.518], [10.437, 2.837, 16.018], [0.426, 2.668, 5.485], [3.983, 8.115, 12.618], [5.512, 3.273, 8.64], [0.095, 1.511, 8.472], [1.384, 7.767, 10.211], [7.51, 6.818, 12.716], [9.628, 6.699, 10.951], [7.54, 5.356, 14.865], [6.562, 4.777, 6.116], [7.03, 0.264, 13.166], [8.938, 0.681, 16.736], [8.426, 10.261, 9.481], [9.449, 0.382, 8.375], [4.343, 6.039, 6.44], [8.344, 2.953, 5.638], [7.893, 1.614, 13.029], [5.483, 2.881, 10.205], [4.912, 6.74, 12.513], [0.892, 5.282, 7.311], [4.426, 1.811, 6.398], [4.299, 2.592, 7.821], [5.72, 2.302, 5.55], [7.382, 1.831, 24.085], [0.329, 2.844, 20.361], [2.129, 0.687, 24.504], [0.348, 8.147, 20.294], [3.881, 1.838, 24.085], [5.597, 8.972, 20.724], [9.038, 5.471, 19.284], [2.126, 5.941, 24.512], [0.378, 3.091, 22.506], [9.129, 8.38, 24.454], [2.224, 1.727, 20.369], [0.372, 6.676, 18.734], [3.963, 2.83, 20.477], [5.634, 0.687, 24.508], [2.21, 4.684, 17.097], [2.499, 7.424, 16.617], [2.047, 7.019, 20.56], [7.325, 2.609, 20.394], [9.172, 4.22, 20.906], [0.376, 5.616, 22.698], [3.877, 7.091, 24.082], [1.928, 0.314, 18.967], [9.13, 9.748, 22.976], [5.633, 5.2, 19.002], [7.508, 8.306, 20.303], [4.213, 3.689, 18.7], [1.857, 2.855, 16.428], [5.18, 7.849, 16.431], [9.127, 5.939, 24.515], [0.378, 1.834, 24.085], [5.63, 9.752, 22.979], [5.499, 1.672, 20.519], [5.629, 5.943, 24.512], [2.184, 9.556, 20.75], [1.478, 5.356, 14.233], [3.505, 9.311, 18.488], [7.381, 0.366, 22.687], [5.628, 3.129, 24.459], [9.13, 3.126, 24.468], [2.128, 9.754, 22.976], [2.126, 8.382, 24.448], [0.378, 8.342, 22.495], [7.38, 7.088, 24.084], [0.378, 0.369, 22.69], [9.128, 4.498, 22.993], [7.388, 3.088, 22.506], [5.625, 8.383, 24.454], [7.037, 6.593, 19.398], [3.88, 8.343, 22.496], [9.181, 7.015, 20.6], [2.037, 5.483, 19.126], [2.166, 4.277, 20.767], [9.161, 9.563, 20.804], [9.076, 0.347, 18.903], [0.277, 4.24, 18.942], [7.384, 8.338, 22.498], [3.878, 5.615, 22.699], [2.746, 1.344, 17.372], [3.882, 0.369, 22.692], [5.629, 4.503, 22.99], [2.131, 3.128, 24.46], [0.402, 9.495, 18.756], [9.158, 1.68, 20.573], [0.325, 1.552, 18.683], [0.377, 7.09, 24.082], [5.552, 4.315, 20.885], [3.745, 8.21, 20.317], [9.128, 0.682, 24.506], [8.699, 5.644, 17.191], [7.381, 5.615, 22.698], [2.126, 4.501, 22.988], [3.881, 3.091, 22.503], [6.043, 5.088, 16.975], [7.961, 9.128, 18.541], [5.867, 0.009, 15.53], [8.32, 3.082, 10.115], [0.417, 8.353, 12.639], [7.518, 8.858, 16.232], [9.415, 4.903, 13.103], [5.61, 1.979, 17.192], [4.08, 5.725, 15.392], [4.038, 6.486, 19.187], [3.638, 8.885, 16.541], [0.762, 4.328, 12.904], [0.388, 6.339, 16.238], [9.159, 1.703, 11.996], [7.378, 1.353, 18.805], [8.566, 1.938, 14.425], [7.837, 3.19, 16.464], [7.42, 4.064, 19.022]]}, "structure_after_r2SCAN": {"cell_angstrom": [10.5, 10.5, 30.0], "elements": "O O O O O Si Si O Si Si Si Si O O O O O O Si O O O Si O Si Si O Si Si O O O O O O Si O O O O Si O O O O Si Si Si O O O Si Si Si O O O O O O O Si O O O Si O O Si Si O O Hf Hf O Hf Hf O Hf O O O O O Hf O O O O Hf O O Hf Hf Hf Hf Hf O Hf O O Hf Hf O O O O O O O O Hf O O Hf O Hf O O O O O Hf O O Hf O O O O O Hf O O O O Hf O Hf O O O Hf O O O O Sr Sr Sr O Sr Sr O Te Te Sr O O O O O", "tags": "111000101010110100111100010011000101110011101011010100111101110001110000212121122211121111122121111122212111222222222221211111122122211121121222111111111111111111", "positions_angstrom": [[7.454, 0.914, 9.919], [1.424, 5.315, 11.269], [9.533, 7.34, 14.309], [3.056, 2.138, 5.607], [9.836, 2.84, 7.9], [6.588, 8.017, 8.857], [8.678, 6.16, 13.627], [6.633, 6.939, 7.653], [2.871, 8.242, 9.702], [5.746, 5.693, 7.165], [5.658, 3.52, 11.685], [9.728, 3.36, 6.346], [9.516, 9.937, 10.717], [4.591, 1.147, 13.539], [7.892, 8.933, 8.702], [2.657, 2.742, 14.601], [4.562, 0.267, 6.774], [6.863, 2.815, 7.84], [6.331, 6.519, 11.684], [5.156, 3.287, 15.098], [6.947, 2.791, 12.339], [6.406, 7.356, 10.311], [1.737, 2.535, 6.441], [1.404, 1.349, 7.517], [3.181, 6.99, 7.02], [0.535, 6.353, 10.298], [0.522, 5.616, 8.849], [4.098, 9.515, 7.641], [9.223, 2.265, 15.77], [5.194, 9.161, 13.206], [2.936, 9.624, 8.793], [5.341, 8.984, 8.53], [10.031, 4.957, 6.471], [0.928, 0.23, 12.338], [1.696, 6.51, 6.619], [10.368, 0.716, 11.32], [3.726, 8.463, 11.042], [2.824, 8.02, 13.578], [3.284, 7.019, 8.655], [5.412, 4.876, 8.526], [5.718, 0.033, 13.869], [0.369, 1.724, 10.054], [6.322, 4.944, 11.288], [1.871, 3.975, 7.209], [4.338, 3.515, 12.594], [6.883, 3.196, 6.245], [7.81, 4.898, 16.273], [4.171, 2.631, 14.044], [3.531, 8.483, 6.518], [10.619, 3.078, 15.668], [0.426, 2.668, 5.485], [4.07, 8.145, 12.623], [5.512, 3.273, 8.64], [0.095, 1.511, 8.472], [1.396, 7.779, 10.19], [7.584, 6.818, 12.628], [9.691, 6.717, 10.977], [7.748, 5.377, 14.711], [6.562, 4.777, 6.116], [7.134, 0.28, 13.051], [9.336, 0.84, 16.506], [8.432, 10.263, 9.487], [9.449, 0.382, 8.375], [4.343, 6.039, 6.44], [8.344, 2.953, 5.638], [7.948, 1.654, 12.93], [5.491, 2.87, 10.189], [4.953, 6.739, 12.522], [0.892, 5.282, 7.311], [4.426, 1.811, 6.398], [4.299, 2.592, 7.821], [5.72, 2.302, 5.55], [7.75, 2.038, 23.834], [0.722, 3.097, 20.106], [2.497, 0.895, 24.254], [0.692, 8.352, 20.051], [4.249, 2.045, 23.834], [5.977, 9.219, 20.487], [9.388, 5.693, 19.073], [2.494, 6.148, 24.262], [0.746, 3.298, 22.255], [9.497, 8.588, 24.203], [2.556, 1.951, 20.153], [0.659, 6.878, 18.51], [4.28, 3.09, 20.23], [6.002, 0.894, 24.257], [2.46, 4.764, 16.864], [2.797, 7.375, 16.737], [2.395, 7.256, 20.272], [7.7, 2.758, 20.132], [9.574, 4.43, 20.66], [0.744, 5.823, 22.447], [4.245, 7.298, 23.831], [2.36, 0.508, 18.762], [9.498, 9.956, 22.725], [5.986, 5.42, 18.824], [7.875, 8.528, 20.064], [4.412, 4.064, 18.506], [1.926, 2.909, 16.54], [5.391, 7.857, 16.228], [9.495, 6.146, 24.264], [0.746, 2.041, 23.834], [5.998, 9.959, 22.728], [5.805, 1.92, 20.106], [5.997, 6.15, 24.261], [2.566, 9.775, 20.524], [1.694, 5.473, 14.026], [3.89, 9.482, 18.261], [7.749, 0.573, 22.436], [5.996, 3.336, 24.208], [9.498, 3.333, 24.217], [2.496, 9.962, 22.725], [2.494, 8.589, 24.197], [0.746, 8.549, 22.244], [7.748, 7.295, 23.834], [0.746, 0.576, 22.439], [9.496, 4.705, 22.742], [7.756, 3.296, 22.255], [5.993, 8.591, 24.203], [7.403, 6.82, 19.139], [4.248, 8.55, 22.245], [9.522, 7.228, 20.395], [2.431, 5.736, 18.843], [2.495, 4.529, 20.516], [9.518, 9.777, 20.549], [9.477, 0.523, 18.583], [0.632, 4.443, 18.651], [7.752, 8.545, 22.247], [4.246, 5.822, 22.448], [3.247, 1.51, 17.237], [4.25, 0.576, 22.441], [5.997, 4.71, 22.739], [2.499, 3.336, 24.209], [0.802, 9.743, 18.529], [9.615, 1.887, 20.208], [0.838, 1.843, 18.22], [0.745, 7.297, 23.831], [5.899, 4.513, 20.66], [4.126, 8.429, 20.109], [9.496, 0.89, 24.255], [8.973, 5.792, 16.976], [7.749, 5.822, 22.447], [2.494, 4.709, 22.738], [4.249, 3.298, 22.252], [6.324, 5.212, 16.819], [8.377, 9.293, 18.276], [6.05, -0.005, 15.438], [8.343, 3.125, 10.085], [0.564, 8.402, 12.591], [7.712, 8.782, 16.064], [9.599, 4.91, 13.007], [5.829, 2.013, 17.086], [4.315, 5.632, 15.309], [4.45, 6.731, 19.041], [3.85, 8.865, 16.376], [0.931, 4.322, 12.856], [0.656, 6.425, 16.028], [9.214, 1.752, 11.907], [7.756, 1.483, 18.585], [8.613, 2.018, 14.304], [8.092, 3.291, 16.375], [7.769, 4.252, 18.84]]}, "run_times": ["melt and quench of 2 cells with the learned potential PET-MAD, 64 runs (162 atoms): 2,706 to 5,179 s each on 4 vCPUs (AMD EPYC, Intel Xeon).", "r²SCAN relaxation, 128 runs (162 atoms): 121 to 1,333 s each on 16 vCPUs (AMD EPYC, Intel Xeon).", "HSE06 single point, 4 runs (162 atoms): 609 to 1,243 s each on 16 vCPUs (AMD EPYC, Intel Xeon)."]}